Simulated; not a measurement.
{"formula": "Pb4ScTa3O13", "space_group": "R3m", "property": "electric field gradients and quadrupole couplings", "method": {"name": "r²SCAN", "program": "dft", "known_error": "In our tests on 74 crystals, 83 quadrupole couplings of various elements lay typically 10% from the measured ones, and within 25% four times in five, though small ones can be far off."}, "notes": ["The gradients are for atoms at rest. Vzz is the tensor's principal value of largest size. A coupling is the size of eQVzz/h, for the isotope's tabulated quadrupole moment Q (Stone, IAEA, INDC(NDS)-0833, 2021). A site's number counts its element's sites in the structure's order.", "Spin–orbit coupling is left out, which can move the gradients at and beside Pb and Ta. In our tests it moved some heavy elements' by next to nothing, and Bi's in Bi₂Se₃ by over half.", "We haven't compared a gradient at Pb1 and Pb2 with measurement, so the known error doesn't cover it.", "The remaining notes are on the crystal's structure and ground state.", "The gap in r²SCAN is typically 20 to 30% too narrow, by our tests.", "With spin–orbit coupling a gap in r²SCAN is usually too narrow, so it needn't be nearer the real one than the gap without."], "caution": "Some of these results are doubtful; see the notes after them.", "structure": {"cell": {"a": 7.507, "c": 18.459}, "sites": [["Pb", "3a", 0, 0, 0], ["Pb", "9b", 0.1644, 0.8356, 0.8288], ["Sc", "3a", 0, 0, 0.5042], ["Ta", "9b", 0.1669, 0.8331, 0.3364], ["O", "3a", 0, 0, 0.8779], ["O", "9b", 0.1286, 0.8714, 0.6921], ["O", "9b", 0.1424, 0.8576, 0.446], ["O", "9b", 0.2017, 0.7983, 0.2368], ["O", "9b", 0.2056, 0.7944, 0.9893]], "relaxed_in": "r²SCAN", "starting_structure": "a guess, made by putting other elements into another crystal's structure, and relaxing or resizing it with learned potentials"}, "values": {"sites": {"Pb1": {"Vzz_1e21_V_per_m2": -34.0, "asymmetry": 0.0}, "Pb2": {"Vzz_1e21_V_per_m2": 18.3, "asymmetry": 0.99}, "Sc": {"Vzz_1e21_V_per_m2": 1.83, "asymmetry": 0.0, "Vzz_axis": "along c", "isotope": "45Sc", "quadrupole_coupling_size_MHz": 9.73, "highest_NQR_line_MHz": 2.09}, "Ta": {"Vzz_1e21_V_per_m2": -17.5, "asymmetry": 0.59, "isotope": "181Ta", "quadrupole_coupling_size_MHz": 1341, "highest_NQR_line_MHz": 277}, "O1": {"Vzz_1e21_V_per_m2": 1.56, "asymmetry": 0.0, "isotope": "17O", "quadrupole_coupling_size_MHz": 0.966, "highest_NQR_line_MHz": 0.29}, "O2": {"Vzz_1e21_V_per_m2": -1.31, "asymmetry": 0.1, "isotope": "17O", "quadrupole_coupling_size_MHz": 0.811, "highest_NQR_line_MHz": 0.243}, "O3": {"Vzz_1e21_V_per_m2": -1.84, "asymmetry": 0.41, "isotope": "17O", "quadrupole_coupling_size_MHz": 1.14, "highest_NQR_line_MHz": 0.331}, "O4": {"Vzz_1e21_V_per_m2": -1.64, "asymmetry": 0.24, "isotope": "17O", "quadrupole_coupling_size_MHz": 1.01, "highest_NQR_line_MHz": 0.301}, "O5": {"Vzz_1e21_V_per_m2": -1.9, "asymmetry": 0.37, "isotope": "17O", "quadrupole_coupling_size_MHz": 1.18, "highest_NQR_line_MHz": 0.345}}}, "ground_state": {"method": "r²SCAN", "program": "dft", "energy_above_hull_meV_per_atom": 0, "magnetic_order": "none"}, "notes_on_the_results": {"notes": ["Where the asymmetry is near 1, Vzz's sign and axis say little."]}, "run_times": {"this_property": ["r²SCAN single point with electric field gradients (21 atoms, 5×5×5 k-mesh): 14 s on 4 vCPUs (AMD EPYC)."]}}